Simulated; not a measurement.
{"formula": "Y2NbCo2", "space_group": "Immm", "property": "magnetocrystalline anisotropy and orbital moments", "method": {"name": "r²SCAN with spin–orbit coupling, in the projected form, by second variation, summed by tetrahedra", "program": "dft", "known_error": "On 20 ferromagnetic metals in our tests, given their measured structures and orders, it had the measured easy direction for 16 and the anisotropy constant within a factor of two for 10, but another order can reverse its sign. r²SCAN has no unique form for spins that can tilt. On 60 random magnets with small cells, in the DFT code but with smearing, older PAW data and coarser k-meshes, the spin–orbit part in its multicollinear form, which we trust less, differed from the projected form's by a median of 21%, and had the other sign for 6. In the projected form, second variation came within 10% of self-consistent runs for 56 of the 58 of those that had both."}, "notes": ["The anisotropy is for 0 K, and includes the dipolar energy. We haven't tested the orbital moments against measurements.", "The remaining notes are on the crystal's structure and ground state.", "r²SCAN puts the magnetic metals Cr, Fe and Co too low in energy beside many of their compounds, so one that has been made can seem unstable, most of all where that element is among its competing phases.", "r²SCAN can give a metal moments that are too large, or that the real one lacks, and can choose the wrong order."], "values": {"anisotropy_constant_MJ_per_m3": 0.33, "anisotropy_energy_meV_per_magnetic_atom": 0.1, "easy_axis": "[1 0 0.10]", "hard_axis": "b", "direction_is_clear_of_the_k_point_error": true, "orbital_moments_μB": {"spins along [1 0 0.10]": {"Y": -0.004, "Co": 0.048}, "spins along [−0.54 0 1]": {"Y": -0.002, "Co": 0.038}}}, "structure": {"cell": {"a": 3.91, "b": 5.41, "c": 9.203}, "sites": [["Y", "4i", 0, 0, 0.2963], ["Nb", "2b", 0, 0.5, 0.5], ["Co", "4g", 0, 0.2822, 0]], "relaxed_in": "r²SCAN", "starting_structure": "a calculated one from the Alexandria database"}, "ground_state": {"method": "r²SCAN", "program": "dft", "energy_above_hull_meV_per_atom": 64, "magnetic_order": "antiferromagnetic"}, "notes_on_the_results": {"notes": ["In the calculated order, spins are parallel out to 3.05 Å, and opposed in all of the Co–Co pairs at 3.91 Å and in all at 4.57 Å. The real crystal's pattern can be another.", "Spin–orbit coupling is added to the collinear state by second variation. In r²SCAN the spin moments within atomic spheres are Y ±0.04, Co ±0.94 μB.", "The easiest direction is [1 0 0.10]. Spins along [−0.54 0 1] cost 0.100 meV per magnetic atom more, and along b, the hardest, 0.116. The barrier between the first two is K = 0.328 MJ/m³, to within about 0.007 from the k-points and how they are summed. The order has less symmetry than the crystal, and this is for the domain whose spins are reversed by the shortest step along [1 1 −1] and kept by that along [111].", "In meV per magnetic atom, the energy along [−0.54 0 1] less that along [1 0 0.10] is made of +0.098 from spin–orbit coupling in second variation with smearing, +0.004 from removing the smearing and −0.002 from the dipolar fields between the atoms (without a sample's shape). Half the change in each element's spin–orbit energy is Y +0.013, Nb +0.001, Co +0.081. That splits what two elements cause together equally between them, and would add up to the first part if second order were exact.", "Orbital moments are means over a site's atoms, projected on orthogonalised (Löwdin) atomic orbitals, in second variation, and positive where parallel to the atom's spin.", "The dipolar part is summed over the spin density of the run without spin–orbit coupling. It leaves out each atom's field on itself, taking an atom to be all the points that lie nearest to it. With touching spheres as the atoms, it would be −0.003 meV per magnetic atom, in place of −0.002.", "In its projected form, r²SCAN sees the spin density only along the direction that is being tested, so a tilt of the spins away from that direction has no exchange field.", "The finest k-mesh has 1,920 points. The directions' energies are summed on it by tetrahedra, which have no smearing but converge more slowly with the k-mesh. The density, the spin and orbital moments and the elements' shares have a Gaussian smearing of 0.1 eV. The PAW data and the cutoff, of 561 eV, are the defaults of the DFT code."]}, "run_times": {"this_property": ["r²SCAN single point (10 atoms, 240 k-points, spin-polarised): 47 s on 8 vCPUs (Intel Xeon).", "NumPy and SciPy, dipolar sum over the spin density: 5 s on 8 vCPUs (Intel Xeon).", "r²SCAN single point with force-theorem magnetic anisotropy, continued from the converged state (10 atoms, 240 k-points, 1,920-point k-mesh for the non-self-consistent bands, spin-polarised): 5.4 min on 8 vCPUs (Intel Xeon).", "Together these used 50 vCPU-minutes."]}}